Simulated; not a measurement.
{"material": "amorphous SiO₂/largely crystalline HfO₂ with an oxide layer of 50% La and 50% Y", "family": "dipole layers between amorphous silica and largely crystalline hafnia", "design": {"dopant": "Y", "codopant": "La", "share": 50}, "added_cations_1e14_per_cm2": {"La": 3.63, "Y": 3.63}, "method": "Learned potentials made this structure. NEP89 quenched the two films, and PET-MAD relaxed them, and then, with every mass set to 25 u, melted the middle of the stack at 5000 K, held it at 3200 K for 4.5 ps, cooled it to 1400 K in 9 ps and then to 100 K, and relaxed it. r²SCAN at 500 eV (PAW, Γ point, dipole correction) then relaxed it for up to 12 steps, towards 0.12 eV/Å. Atoms tagged 0 stayed where the potentials put them, and those tagged 2 moved as one body. The undoped stacks' and crystalline oxides' values were calculated beforehand in the DFT code, with the same PAW files. A threshold shift is the vacuum step of a blank, which is the same stack with a layer of HfO₂, less this stack's.", "check_against_measurements": "This method missed its check: for six elements, differences between mean shifts were 0.32 V off, where 0.25 was allowed and predicting no change gives 0.44. That supports a large change's direction, and not its size. The other quantities are unchecked. Measured with Y alone, in other stacks: −0.14 V for 0.1 nm of its oxide, and −0.22 V for 0.7 nm (Zheng et al., IEEE Transactions on Electron Devices, 2022).", "limits": "There is no silicon channel, gate metal or fixed charge, and the layer was put at the interface by hand. The potentials have no explicit long-range electrostatics. PET-MAD's energies favour large dipoles more than r²SCAN's do, so it probably exaggerates differences between layers. The slab's free faces can set its gap. The melt's height is fixed by an assumed volume for each oxide, which the added thickness mostly repeats.", "note": "This is one small glass. Its step scatters from glass to glass by 0.6 to 1.2 V, depending on the layer, so only the mean of many is a prediction. A state's shares are as the DFT code divides it among the atoms, and another division would give other shares.", "zero_of_the_shifts": "The blank only adds HfO₂ to HfO₂, which should shift nothing, yet its vacuum step lies 0.26 ± 0.05 V from that of the stack with no layer, for an unknown cause. So the zero of these shifts is unsure by about that much, and those from the blank were mostly more negative than the measured ones.", "threshold_shift_of_all_cells_V": {"mean": -0.47, "standard_error": 0.073, "cells": 127, "mean_from_the_stack_with_no_layer": -0.209}, "r2SCAN": {"vacuum_step_hafnia_less_silica_eV": -0.141, "slab_gap_eV": 4.144, "highest_filled_state_shares": {"O": 0.95, "Si": 0.0, "Hf": 0.05, "La": 0.0, "Y": 0.0}, "lowest_empty_state_shares": {"O": 0.61, "Si": 0.09, "Hf": 0.11, "La": 0.14, "Y": 0.05}, "threshold_shift_V": -1.536, "largest_force_left_eV_per_angstrom": 0.189, "dopants": {"La": {"effective_coordination_number": 5.72, "oxygen_bond_angstrom": 2.457, "share_of_its_oxygens_on_Si": 0.48, "share_of_its_oxygens_on_Hf": 0.62}, "Y": {"effective_coordination_number": 5.06, "oxygen_bond_angstrom": 2.262, "share_of_its_oxygens_on_Si": 0.7, "share_of_its_oxygens_on_Hf": 0.25}}, "Si_O_Si_bridges": 39, "oxygens_on_one_Si": 18, "O_O_bonds": 0}, "structure_from_the_learned_potentials": {"cell_angstrom": [10.5, 10.5, 29.0], "elements": "O O O O Si O O Si Si Si O O Si O O O O Si Si O O O O O Si Si O Si O O O O O Si Si Si O Si Si Si Si O O O O O O Si O O O O O O O O O O Si Si Si O O Si O O Si O O O Si O O O Hf O O Hf O O O Hf O O Hf O Hf Hf O O O O Hf Hf Hf O O O Hf Hf O O O O O O O Hf Hf Hf Hf O O Hf Hf O O O O Hf O O Hf Hf O Hf O Hf O O O Hf O O O O O O Hf O O O O O O La O La O O O O O O Y La O O La O O Y Y Y", "tags": "01001011111001110110111010011010100000000111001001101010000100000110111021211212122221222112111221122222221111111222111112112112121212122222121111111111111111111111", "positions_angstrom": [[6.782, 2.084, 7.299], [7.091, 7.246, 10.357], [2.41, 1.189, 8.097], [6.141, 0.869, 5.06], [9.877, 8.163, 12.084], [6.708, 7.78, 6.328], [5.216, 7.214, 11.946], [10.422, 1.973, 10.787], [10.373, 4.943, 9.624], [4.402, 6.278, 13.026], [5.128, 8.93, 9.944], [4.824, 8.987, 5.181], [7.979, 6.825, 6.746], [4.08, 2.764, 12.748], [4.782, 6.272, 9.477], [0.344, 4.409, 14.546], [10.348, 5.186, 7.981], [2.4, 0.461, 9.56], [8.558, 7.187, 9.645], [9.706, 1.882, 7.702], [1.315, 1.244, 10.468], [3.532, 9.622, 16.353], [8.905, 5.63, 10.0], [5.014, 4.557, 7.497], [5.199, 10.429, 10.629], [10.426, 5.354, 6.366], [1.465, 5.712, 5.914], [9.325, 4.555, 15.212], [2.08, 9.413, 9.168], [2.702, 5.34, 8.192], [10.248, 3.36, 10.003], [10.083, 3.88, 5.81], [9.425, 6.694, 12.657], [9.359, 0.531, 8.536], [7.016, 2.098, 5.687], [4.957, 0.007, 5.788], [5.346, 5.989, 5.238], [6.513, 0.741, 8.156], [1.21, 9.049, 7.82], [5.143, 7.518, 5.848], [9.977, 2.309, 6.156], [3.151, 6.994, 13.682], [10.015, 1.946, 12.336], [0.97, 8.185, 12.418], [9.336, 6.486, 5.871], [7.905, 10.429, 8.175], [3.685, 0.492, 10.528], [2.366, 6.455, 7.065], [0.948, 1.643, 5.821], [5.927, 10.437, 12.038], [6.081, 0.957, 9.686], [7.331, 5.355, 6.935], [0.933, 5.541, 10.664], [8.602, 1.874, 5.347], [4.025, 3.758, 9.979], [1.222, 7.476, 7.61], [6.362, 3.542, 5.286], [3.753, 7.246, 6.711], [2.174, 0.802, 6.501], [5.472, 7.421, 10.354], [5.979, 4.816, 6.216], [10.334, 9.829, 8.095], [5.356, 10.391, 7.385], [4.13, 4.898, 8.813], [1.809, 9.721, 6.472], [9.522, 8.204, 10.455], [4.503, 3.837, 11.582], [3.577, 0.885, 5.68], [9.283, 0.932, 10.125], [3.606, 5.143, 12.141], [5.07, 9.189, 16.769], [8.545, 7.534, 8.066], [7.587, 5.662, 22.114], [5.324, 4.268, 19.692], [2.335, 6.781, 22.41], [7.476, 10.103, 19.269], [3.84, 6.176, 17.753], [9.337, 1.529, 22.412], [0.504, 4.503, 18.072], [7.585, 8.188, 21.922], [2.668, 4.306, 19.647], [4.085, 4.197, 23.51], [4.077, 2.941, 21.927], [5.835, 8.153, 23.873], [2.335, 1.532, 22.412], [5.892, 6.955, 20.212], [5.837, 6.78, 22.405], [4.084, 9.446, 23.508], [2.338, 5.347, 23.94], [2.563, 1.768, 15.542], [8.166, 7.507, 17.961], [0.582, 8.187, 21.924], [7.646, 8.163, 19.756], [2.183, 0.527, 17.259], [5.849, 0.515, 18.664], [5.838, 5.345, 23.934], [0.583, 2.938, 21.929], [5.091, 9.15, 18.403], [7.459, 1.639, 16.096], [5.836, 1.53, 22.41], [9.336, 2.902, 23.882], [2.333, 8.154, 23.88], [5.835, 0.094, 23.937], [2.336, 0.096, 23.938], [4.085, 0.415, 22.118], [7.585, 2.938, 21.926], [9.358, 6.822, 20.211], [9.283, 5.65, 18.402], [7.272, 3.459, 19.642], [0.6, 3.149, 19.648], [4.087, 5.993, 19.674], [0.398, 7.119, 18.003], [6.029, 0.091, 16.568], [0.585, 9.443, 23.509], [7.586, 9.442, 23.507], [9.336, 0.092, 23.939], [9.207, 4.148, 19.836], [0.908, 10.242, 15.702], [9.554, 9.244, 19.976], [9.643, 0.341, 18.789], [1.08, 9.736, 18.519], [7.586, 0.413, 22.12], [4.025, 2.903, 14.791], [3.866, 2.74, 19.85], [9.335, 8.151, 23.876], [0.683, 8.081, 19.729], [2.162, 1.811, 20.34], [7.587, 4.196, 23.507], [3.48, 4.593, 15.529], [9.334, 5.345, 23.936], [7.18, 2.086, 18.153], [0.586, 4.194, 23.513], [3.881, 1.389, 18.249], [5.834, 2.905, 23.878], [9.034, 3.102, 15.984], [0.586, 0.411, 22.119], [0.588, 5.66, 22.12], [2.334, 2.905, 23.884], [9.338, 6.779, 22.407], [4.077, 8.19, 21.924], [9.514, 1.711, 20.196], [4.085, 5.664, 22.119], [5.756, 1.76, 20.284], [0.689, 1.749, 18.071], [9.096, 9.359, 12.818], [2.361, 9.017, 14.305], [5.61, 5.756, 13.942], [5.768, 5.641, 16.378], [7.402, 4.844, 18.155], [8.193, 1.126, 14.331], [2.372, 7.003, 20.261], [9.322, 5.805, 16.243], [5.824, 2.809, 15.589], [1.131, 7.379, 15.323], [1.811, 5.696, 16.702], [0.052, 1.78, 14.737], [6.076, 4.144, 11.59], [5.602, 7.909, 15.996], [9.715, 8.334, 16.242], [8.914, 0.269, 16.903], [8.145, 4.672, 14.145], [7.382, 5.612, 12.459], [7.999, 0.586, 12.299], [1.165, 5.96, 12.791]]}, "structure_after_r2SCAN": {"cell_angstrom": [10.5, 10.5, 29.0], "elements": "O O O O Si O O Si Si Si O O Si O O O O Si Si O O O O O Si Si O Si O O O O O Si Si Si O Si Si Si Si O O O O O O Si O O O O O O O O O O Si Si Si O O Si O O Si O O O Si O O O Hf O O Hf O O O Hf O O Hf O Hf Hf O O O O Hf Hf Hf O O O Hf Hf O O O O O O O Hf Hf Hf Hf O O Hf Hf O O O O Hf O O Hf Hf O Hf O Hf O O O Hf O O O O O O Hf O O O O O O La O La O O O O O O Y La O O La O O Y Y Y", "tags": "01001011111001110110111010011010100000000111001001101010000100000110111021211212122221222112111221122222221111111222111112112112121212122222121111111111111111111111", "positions_angstrom": [[6.782, 2.084, 7.299], [7.016, 7.249, 10.296], [2.41, 1.189, 8.097], [6.141, 0.869, 5.06], [9.806, 8.312, 12.048], [6.708, 7.78, 6.328], [4.959, 7.464, 11.743], [10.446, 2.015, 10.768], [10.374, 4.994, 9.634], [4.353, 6.418, 12.831], [5.162, 8.999, 9.689], [4.824, 8.987, 5.181], [7.979, 6.825, 6.746], [3.93, 2.755, 12.555], [4.778, 6.29, 9.389], [0.258, 4.624, 14.575], [10.348, 5.186, 7.981], [2.395, 0.455, 9.546], [8.506, 7.246, 9.646], [9.706, 1.882, 7.702], [1.318, 1.253, 10.431], [3.284, 9.76, 16.148], [8.894, 5.7, 10.008], [5.014, 4.557, 7.497], [5.192, 10.409, 10.544], [10.426, 5.354, 6.366], [1.465, 5.712, 5.914], [9.13, 4.668, 14.859], [2.084, 9.405, 9.16], [2.702, 5.34, 8.192], [10.259, 3.406, 9.996], [10.083, 3.88, 5.81], [9.322, 6.883, 12.654], [9.359, 0.531, 8.536], [7.016, 2.098, 5.687], [4.957, 0.007, 5.788], [5.346, 5.989, 5.238], [6.513, 0.741, 8.156], [1.21, 9.049, 7.82], [5.143, 7.518, 5.848], [9.977, 2.309, 6.156], [3.106, 7.081, 13.559], [10.064, 1.942, 12.301], [0.913, 8.333, 12.193], [9.336, 6.486, 5.871], [7.905, 10.429, 8.175], [3.688, 0.482, 10.493], [2.366, 6.455, 7.065], [0.948, 1.643, 5.821], [5.907, 10.314, 11.945], [6.096, 0.998, 9.684], [7.331, 5.355, 6.935], [0.902, 5.634, 10.661], [8.602, 1.874, 5.347], [3.961, 3.726, 9.9], [1.222, 7.476, 7.61], [6.362, 3.542, 5.286], [3.753, 7.246, 6.711], [2.174, 0.802, 6.501], [5.407, 7.505, 10.211], [5.979, 4.816, 6.216], [10.334, 9.829, 8.095], [5.356, 10.391, 7.385], [4.13, 4.898, 8.813], [1.809, 9.721, 6.472], [9.341, 8.373, 10.448], [4.455, 3.851, 11.482], [3.577, 0.885, 5.68], [9.293, 0.981, 10.098], [3.629, 5.199, 12.014], [4.893, 9.432, 16.317], [8.545, 7.534, 8.066], [7.15, 5.982, 21.545], [4.917, 4.57, 19.183], [1.898, 7.101, 21.842], [7.191, 10.506, 18.82], [3.568, 6.583, 17.245], [8.9, 1.85, 21.843], [0.005, 4.747, 17.535], [7.148, 8.508, 21.353], [2.292, 4.591, 18.827], [3.648, 4.518, 22.942], [3.64, 3.261, 21.358], [5.399, 8.474, 23.304], [1.898, 1.852, 21.843], [5.471, 7.234, 19.672], [5.4, 7.1, 21.836], [3.648, 9.767, 22.94], [1.901, 5.667, 23.371], [2.277, 1.839, 15.212], [7.702, 7.773, 17.372], [0.145, 8.508, 21.355], [7.162, 8.5, 19.134], [1.908, 0.653, 16.957], [5.554, 0.837, 18.181], [5.402, 5.666, 23.365], [0.146, 3.258, 21.36], [5.142, 9.307, 17.939], [7.106, 1.967, 15.653], [5.4, 1.85, 21.841], [8.899, 3.222, 23.313], [1.896, 8.474, 23.311], [5.398, 0.414, 23.368], [1.9, 0.416, 23.369], [3.648, 0.735, 21.549], [7.148, 3.258, 21.357], [8.888, 7.079, 19.65], [8.844, 5.931, 17.89], [6.875, 3.748, 19.19], [0.148, 3.396, 19.071], [3.707, 6.293, 19.156], [-0.044, 7.366, 17.43], [5.667, 0.42, 16.079], [0.148, 9.763, 22.94], [7.149, 9.762, 22.938], [8.9, 0.413, 23.37], [8.795, 4.431, 19.339], [0.678, 10.257, 15.426], [9.128, 9.439, 19.363], [9.275, 0.569, 18.269], [0.809, 9.992, 18.229], [7.149, 0.733, 21.551], [3.714, 3.046, 14.55], [3.464, 3.056, 19.285], [8.898, 8.471, 23.308], [0.256, 8.294, 19.187], [1.748, 2.147, 19.766], [7.15, 4.516, 22.938], [3.13, 4.763, 15.119], [8.898, 5.665, 23.367], [6.848, 2.365, 17.697], [0.149, 4.515, 22.944], [3.571, 1.601, 17.804], [5.398, 3.226, 23.309], [8.686, 3.344, 15.75], [0.149, 0.732, 21.55], [0.151, 5.98, 21.551], [1.898, 3.225, 23.315], [8.901, 7.099, 21.838], [3.64, 8.51, 21.355], [9.126, 1.988, 19.626], [3.648, 5.984, 21.55], [5.363, 2.09, 19.754], [0.319, 1.958, 17.48], [9.102, 9.501, 12.893], [2.23, 9.147, 14.06], [5.662, 5.935, 13.645], [5.548, 6.002, 16.05], [6.979, 5.131, 17.713], [7.866, 1.431, 13.941], [1.945, 7.226, 19.704], [8.659, 6.015, 15.645], [5.527, 3.176, 15.286], [0.862, 7.404, 14.838], [1.54, 5.838, 16.374], [-0.241, 1.843, 14.709], [6.029, 4.099, 11.43], [5.382, 8.258, 15.381], [9.331, 8.455, 15.543], [8.611, 0.507, 16.358], [8.406, 4.383, 13.457], [7.39, 5.575, 12.181], [7.918, 0.624, 12.076], [1.082, 6.1, 12.849]]}, "run_times": ["melt and quench of 2 cells with the learned potential PET-MAD, 64 runs (164 atoms): 2,555 to 6,030 s each on 4 vCPUs (AMD EPYC, Intel Xeon).", "r²SCAN relaxation, 128 runs (164 atoms): 91 to 1,056 s each on 16 vCPUs (AMD EPYC, Intel Xeon).", "HSE06 single point, 4 runs (164 atoms): 394 to 1,043 s each on 16 vCPUs (AMD EPYC, Intel Xeon)."]}